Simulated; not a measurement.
{"formula": "Tl2HgSnSe4", "space_group": "I-42m", "property": "band gap", "method": {"name": "HSE06, without phonons or spin–orbit coupling, but for the values that name the coupling", "program": "dft", "known_error": "In our tests on 56 compounds of Tl, Pb or Bi, HSE06 without spin–orbit coupling missed the measured gap by 0.5 eV on average, and was usually too wide."}, "notes": ["The change that spin–orbit coupling makes to the gap is from HSE06 made self-consistent with it.", "In our tests on 16 gaps under 4 eV, HSE06 with the coupling was 0.2 eV narrower than measured on average, and it can be 1 eV narrower in an ionic crystal.", "Coordinates of k are in the reciprocal axes of the conventional cell."], "values": {"band_gap_eV": 1.13, "gap_type": "direct", "valence_top_at": "zone-boundary point k = (1, 0, 0)", "conduction_bottom_at": "zone-boundary point k = (1, 0, 0)", "least_direct_gap_eV": 1.13, "band_gap_with_spin_orbit_eV": 0.91, "least_direct_gap_with_spin_orbit_eV": 0.91}, "measured": ["Measured: band gap 1.26 eV."], "structure": {"cell": {"a": 8.029, "c": 6.931}, "sites": [["Tl", "4c", 0, 0.5, 0], ["Hg", "2a", 0, 0, 0], ["Sn", "2b", 0, 0, 0.5], ["Se", "8i", 0.1749, 0.1749, 0.2681]], "relaxed_in": "r²SCAN+rVV10", "starting_structure": "a calculated one from the Materials Project"}, "ground_state": {"method": "r²SCAN+rVV10", "program": "dft", "energy_above_hull_meV_per_atom": 0, "band_gap_eV": 0.81, "band_gap_with_spin_orbit_eV": 0.72, "magnetic_order": "none"}, "run_times": {"this_property": ["HSE06 single point with band energies, 2 runs (8 atoms): 21 s (3×3×3 k-mesh, bands at 1 k-point) and 45 s (4×4×4 k-mesh, bands at 2 k-points) on 16 vCPUs (AMD EPYC).", "HSE06+SOC single point with band energies (8 atoms, 3×3×3 k-mesh, bands at 1 k-point): 3.1 min on 16 vCPUs (AMD EPYC).", "Together these used 68 vCPU-minutes."]}}